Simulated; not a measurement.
{"material": "amorphous Hf₅₀Ti₃₃W₁₇ oxide", "nominal_atomic_percent": {"Hf": 15.77, "O": 68.45, "Ti": 10.41, "W": 5.36}, "how_its_cells_were_made": "The learned potential PET-MAD-S 1.6 cooled 6 melts of about 102 atoms (starting temperature 4000 to 4400 K) at 87 to 96 K/ps, with its pressure corrected to DFT's, to 45% of their starting temperature, and then to 300 K in a few ps. VASP, in r²SCAN+rVV10 without spin, then relaxed each glass's atoms and volume at 0 K. Springs kept the hot anions from pairing. So fast a quench leaves more disorder than a real glass has, and the composition may really crystallise or unmix.", "cell": "Number 5 of 6. One cell's values scatter about the glass's.", "atoms_in_the_cell": {"Hf": 16, "O": 69, "Ti": 11, "W": 5}, "structure": {"method": "A learned potential's quench, last relaxed in r²SCAN+rVV10 by our DFT code.", "cubic_cell_side_angstrom": 10.995, "positions_angstrom": {"Hf": [[10.83, 2.8, 7.47], [4.73, 5.59, 9.05], [2.66, 4.36, 6.39], [5.41, 6.93, 5.38], [4.91, 0.67, 3.02], [6.37, 8.59, 1.91], [9.58, 0.86, 9.96], [3.44, 8.66, 3.24], [2.17, 0.87, 5.22], [1.2, 10.53, 7.84], [10.06, 8.47, 10.14], [3.86, 2.06, 8.33], [7.6, 1.88, 7.52], [8.68, 10.61, 1.98], [6.35, 0.77, 10.87], [10.19, 5.39, 1.55]], "O": [[0.6, 1.73, 1.14], [5.39, 7.87, 3.58], [3.21, 6.73, 2.49], [2.46, 6.26, 7.17], [1.91, 8.87, 1.54], [1.68, 10.0, 5.92], [0.52, 4.73, 0.24], [8.31, 5.76, 7.15], [6.93, 0.84, 2.6], [9.42, 3.45, 1.79], [5.58, 0.96, 7.34], [4.27, 4.09, 7.86], [4.9, 10.5, 10.13], [10.62, 10.13, 9.03], [9.03, 3.09, 6.42], [5.42, 5.1, 2.8], [10.28, 7.63, 1.05], [0.6, 4.09, 6.0], [3.88, 7.54, 9.49], [6.53, 3.28, 6.3], [8.36, 1.34, 0.6], [7.76, 0.07, 6.49], [5.64, 10.62, 4.76], [1.46, 8.44, 4.0], [6.1, 6.97, 0.74], [4.36, 5.04, 5.12], [1.81, 3.36, 8.08], [6.71, 3.4, 1.13], [7.46, 3.36, 3.88], [8.87, 7.39, 8.94], [6.81, 5.93, 9.22], [6.79, 5.57, 4.97], [0.38, 6.95, 5.75], [7.08, 10.0, 0.67], [9.51, 1.32, 8.0], [3.29, 3.86, 1.77], [9.69, 10.17, 0.25], [4.78, 2.45, 3.93], [4.74, 9.77, 2.07], [4.59, 9.63, 7.29], [3.21, 10.8, 3.83], [2.61, 5.33, 9.64], [0.69, 7.47, 9.86], [0.74, 1.16, 6.68], [0.02, 2.36, 9.63], [2.14, 5.07, 4.44], [3.54, 7.88, 5.24], [9.0, 5.43, 10.75], [2.73, 0.44, 8.55], [7.99, 3.52, 8.94], [10.43, 4.7, 8.56], [9.44, 1.34, 3.05], [8.03, 5.68, 2.06], [3.24, 2.27, 6.2], [1.84, 8.58, 7.84], [1.03, 1.75, 3.91], [0.12, 6.57, 3.01], [5.29, 2.25, 9.79], [10.51, 9.85, 2.78], [9.5, 5.09, 4.47], [4.73, 1.46, 1.18], [2.85, 2.69, 10.29], [5.1, 4.78, 10.91], [6.58, 8.81, 8.89], [0.45, 4.14, 2.84], [5.42, 6.69, 7.4], [7.58, 0.73, 9.29], [6.74, 8.47, 6.23], [7.95, 9.03, 2.91]], "Ti": [[5.78, 3.74, 4.75], [7.89, 2.5, 2.36], [4.25, 3.07, 0.39], [2.14, 6.97, 8.94], [1.85, 8.01, 6.01], [1.33, 3.75, 9.96], [0.28, 5.47, 4.7], [3.41, 5.11, 3.1], [7.17, 7.36, 7.97], [4.79, 9.15, 9.05], [8.26, 4.59, 5.62]], "W": [[8.73, 5.14, 9.01], [6.45, 5.26, 1.36], [0.45, 8.39, 2.44], [10.94, 2.39, 2.58], [6.13, 10.31, 6.4]]}}, "density": {"method": "The volume that VASP's r²SCAN+rVV10 gave after the learned potential's quench.", "known_error": "It was 4% from the measured density (root mean square) in 45 oxide glasses and dense films.", "g_per_cm3": 6.75}, "thermal_conductivity": {"method": "Calculated by the harmonic theory of Allen and Feldman, in r²SCAN+rVV10 without spin, by our plane-wave PAW DFT code. That relaxed the cell's atoms again at its volume, to 0.003 eV/Å, and found its force constants by perturbation theory, at 500 eV and Γ. They were interpolated to 4×4×4 wavevectors, with the long-ranged forces of the Born charges. A mode's diffusivity sums its couplings to the others by the heat flux, and we gave that sum's delta function a Gaussian's standard deviation of 1.1 meV, which is four spacings of the lower half of the modes. The modes have Bose–Einstein statistics, and the structure is frozen at every temperature. Anharmonicity, the long free paths of sound waves, any electrons' heat and a film's interfaces are left out.", "known_error": "It usually reads low, and it failed its check on films. For about 55 bulk oxide glasses at room temperature, it gave a median 0.8 of the measured value, and 0.65 to 1.1 for eight in ten. About a quarter of those were measured as diffusivities, which we multiplied by our own heat capacities. For 19 oxide and nitride films the median was 0.8 too, but that range was 0.5 to 1.6, and it predicted the changes between one laboratory's films no better than assuming none. In–Zn and In–Ga–Zn oxides read 0.45 to 0.75, and no oxide of Hf or Zr could be checked. Other temperatures are nearly unchecked, and the cold values can be much lower still, as Si₃N₄'s was at 100 K.", "at_300_k_w_per_m_k": 0.751, "along_x_y_and_z_at_300_k_w_per_m_k": [0.745, 0.794, 0.715], "by_temperature_w_per_m_k": {"100 K": 0.364, "150 K": 0.502, "200 K": 0.609, "250 K": 0.69, "300 K": 0.751, "400 K": 0.832, "500 K": 0.879, "600 K": 0.908}}, "dielectric_response": {"method": "Perturbation theory in r²SCAN+rVV10 by our DFT code, on a shifted 2×2×2 mesh, with the ions' part from the harmonic modes at Γ. One soft mode can dominate that part in a cell.", "known_error": "These weren't themselves checked against measurements. In 356 oxide cells both constants were a median 2% above those of a method in VASP, whose static constant erred by about 25% against measured oxides. That one was 1.6 to 1.8 times too high for five of nine films with much La or Zr, and only 0.4 to 0.6 of the four highest measured constants, those of Nb₂O₅, SrTa₂O₆, LaLuO₃ and a bismuth borate.", "electronic_dielectric_constant": 4.39, "static_dielectric_constant": 20.2, "mean_born_charges_e": {"Hf": 5.23, "O": -2.41, "Ti": 5.0, "W": 5.56}}, "run_times": ["r²SCAN+rVV10 relaxation, perturbation theory with a field and Allen–Feldman sums in our DFT code (101 atoms): 700 s on 16 vCPUs (AMD EPYC)."]}